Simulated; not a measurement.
{"formula": "IrAuSn2", "space_group": "P-3m1", "property": "electric field gradients and quadrupole couplings", "method": {"name": "r²SCAN", "program": "dft", "known_error": "These runs use's own PAW data, which differ from the ground state's."}, "notes": ["The gradients are for atoms at rest. Vzz is the tensor's principal value of largest size. A coupling is the size of eQVzz/h, for the isotope's tabulated quadrupole moment Q (Stone, IAEA, INDC(NDS)-0833, 2021).", "Spin–orbit coupling is left out, which can move the gradients at and beside Ir, Au and Sn. In our tests it moved some heavy elements' by next to nothing, and Bi's in Bi₂Se₃ by over half."], "caution": "Some of these results are doubtful; see the notes after them.", "structure": {"cell": {"a": 4.194, "c": 5.506}, "sites": [["Ir", "1a", 0, 0, 0], ["Au", "1b", 0, 0, 0.5], ["Sn", "2d", "1/3", "2/3", 0.2186]], "relaxed_in": "r²SCAN", "starting_structure": "a calculated one from the Open Quantum Materials Database"}, "values": {"sites": {"Ir": {"Vzz_1e21_V_per_m2": -9.39, "asymmetry": 0.0, "isotope": "191Ir", "quadrupole_coupling_size_MHz": 185, "highest_NQR_line_MHz": 92.7}, "Au": {"Vzz_1e21_V_per_m2": -30.4, "asymmetry": 0.0, "Vzz_axis": "along c (towards a neighbouring Ir)", "isotope": "197Au", "quadrupole_coupling_size_MHz": 403, "highest_NQR_line_MHz": 201}, "Sn": {"Vzz_1e21_V_per_m2": 10.3, "asymmetry": 0.0}}}, "ground_state": {"method": "r²SCAN", "program": "dft", "energy_above_hull_meV_per_atom": 4, "magnetic_order": "none"}, "notes_on_the_results": {"notes": ["By Löwdin's projections in the DFT code, Au's d orbitals hold 9.58 electrons, and dxy + dx²−y² − (dxz + dyz)/2 − dz² is +0.06, with z along the axis of Vzz. These counts move charge from anions to cations, so they compare only between sites with like neighbours, and to about 0.03 electron. A positive imbalance makes Vzz more positive, but uneven p orbitals, which aren't counted, often outweigh it.", "The gradient at Au is less sure than the known error says. Those of linear gold(I) were 11 to 38% too small, and those of square-planar gold(III) up to 1.9 mm/s off, most of all where the measured one is near zero.", "The gradient at Ir is less sure than the known error says.", "At Ir and Sn, a coarser mesh of k-points may change the gradient by up to a quarter, or by 0.04 × 10²¹ V/m² where it is small."]}, "run_times": {"this_property": ["r²SCAN single point with electric field gradients (4 atoms, 13,122 k-points): 2.2 min on 4 vCPUs (Intel Xeon).", "r²SCAN single point with electric field gradients on a coarser k-mesh as a check (4 atoms, 6,000 k-points): 2.0 min on 4 vCPUs (Intel Xeon).", "r²SCAN single point (4 atoms, 2,916 k-points): 26 s on 4 vCPUs (AMD EPYC).", "Together these used 19 vCPU-minutes."]}}